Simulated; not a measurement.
{"formula": "SrThN2", "space_group": "P6_3/mmc", "property": "spin–orbit splittings at the band edges", "method": {"name": "r²SCAN with spin–orbit coupling", "program": "dft", "known_error": "In our tests on 11 semiconductors with no atom heavier than tellurium, r²SCAN's split-off energies were typically 5% under the measured ones (in Carrier and Wei, arXiv:cond-mat/0403409), while its gaps are usually too narrow, and its spin splittings have had only one test against measurement (Sakano et al., arXiv:1205.3005)."}, "notes": ["The bands, and so the gap, were made self-consistent with spin–orbit coupling, with no atom moved.", "The crystal has an inversion, which with time reversal keeps every level twofold, so no band's spins are split.", "The remaining notes are on the crystal's structure and ground state.", "The gap in r²SCAN is typically 20 to 30% too narrow, by our tests.", "With spin–orbit coupling a gap in r²SCAN is usually too narrow, so it needn't be nearer the real one than the gap without."], "structure": {"cell": {"a": 3.707, "c": 12.281}, "sites": [["Sr", "2c", "1/3", "2/3", 0.25], ["Th", "2a", 0, 0, 0], ["N", "4f", "1/3", "2/3", 0.6046]], "relaxed_in": "r²SCAN", "starting_structure": "a calculated one from the Alexandria database"}, "values": {"r²SCAN_gap_without_the_coupling_eV": 1.21, "r²SCAN_gap_with_the_coupling_eV": 1.1, "valence_top_at": "K", "conduction_bottom_at": "M", "valence_spin_splitting_meV": 0, "valence_spin_splitting_coefficient_α_eV_Å": 0, "conduction_spin_splitting_meV": 0, "conduction_spin_splitting_coefficient_α_eV_Å": 0}, "ground_state": {"method": "r²SCAN", "program": "dft", "energy_above_hull_meV_per_atom": 21, "magnetic_order": "none"}, "notes_on_the_results": {"notes": ["Without the coupling, neither edge is a threefold level that lies clear of the other bands, so no split-off energy is given.", "The remaining notes are on the crystal's structure and ground state.", "The crystal lies 21 meV per atom above another structure of this formula, one built by analogy with a form of SrCeN₂, in space group R-3m."]}, "run_times": {"this_property": ["r²SCAN+SOC single point with band energies (8 atoms, 72 k-points, with a search for the band edges over many further k-points): 10 s on 16 vCPUs (Intel Xeon)."]}}